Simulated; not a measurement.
{"formula": "KBiF6", "space_group": "Ia-3", "property": "electric field gradients and quadrupole couplings", "method": {"name": "r²SCAN", "program": "dft", "known_error": "In our tests on 74 crystals, 83 quadrupole couplings of various elements lay typically 10% from the measured ones, and within 25% four times in five, though small ones can be far off."}, "notes": ["The gradients are for atoms at rest. Vzz is the tensor's principal value of largest size. A coupling is the size of eQVzz/h, for the isotope's tabulated quadrupole moment Q (Stone, IAEA, INDC(NDS)-0833, 2021, and for Bi arXiv:2503.19488). The gradients are calculated with harder PAW data than usual, which can change the gradients at elements other than Bi by about a tenth.", "Spin–orbit coupling is left out, which can move the gradients at and beside Bi. In our tests it moved some heavy elements' by next to nothing, and Bi's in Bi₂Se₃ by over half.", "The remaining notes are on the crystal's structure and ground state.", "The gap of a halide in r²SCAN is typically 25 to 35% too narrow, by our tests."], "structure": {"cell": {"a": 10.32}, "sites": [["K", "8a", 0, 0, 0], ["Bi", "8b", 0.25, 0.25, 0.25], ["F", "48e", 0.1014, 0.14, 0.3093]], "relaxed_in": "r²SCAN", "starting_structure": "a calculated one from the Materials Project"}, "values": {"sites": {"K": {"Vzz_1e21_V_per_m2": 2.46, "asymmetry": 0.0, "isotope": "39K", "quadrupole_coupling_size_MHz": 3.59, "highest_NQR_line_MHz": 1.79}, "Bi": {"Vzz_1e21_V_per_m2": -4.09, "asymmetry": 0.0, "Vzz_axis": "along ⟨111⟩", "isotope": "209Bi", "quadrupole_coupling_size_MHz": 41.7, "highest_NQR_line_MHz": 6.95}, "F": {"Vzz_1e21_V_per_m2": 17.6, "asymmetry": 0.04}}}, "ground_state": {"method": "r²SCAN", "program": "dft", "energy_above_hull_meV_per_atom": 0, "magnetic_order": "none"}, "notes_on_the_results": {"notes": ["Among the atoms of Bi, Vzz lies along 4 different directions.", "By Löwdin's projections, Bi's p orbital along the axis of Vzz holds 0.45 electrons, and the two across it 0.45 each on average. These counts move charge from anions to cations, so they compare only between sites with like neighbours, and to about 0.03 electron. In our tests an imbalance of under 0.2 electron followed the gradient poorly."]}, "run_times": {"this_property": ["r²SCAN single point with electric field gradients (32 atoms, 5×5×5 k-mesh, 800 eV cutoff): 17 s on 16 vCPUs (AMD EPYC).", "r²SCAN single point (32 atoms, 5×5×5 k-mesh): 9 s on 16 vCPUs (AMD EPYC).", "Together these used 6.9 vCPU-minutes."]}}